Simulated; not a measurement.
{"formula": "CsRb3K2Bi2", "space_group": "P3m1", "property": "spin–orbit splittings at the band edges", "method": {"name": "r²SCAN with spin–orbit coupling", "program": "dft", "known_error": "In our tests on 11 semiconductors with no atom heavier than tellurium, r²SCAN's split-off energies were typically 5% under the measured ones (in Carrier and Wei, arXiv:cond-mat/0403409), while its gaps are usually too narrow, and its spin splittings have had only one test against measurement (Sakano et al., arXiv:1205.3005)."}, "notes": ["The bands, and so the gap, were made self-consistent with spin–orbit coupling, with no atom moved.", "The remaining notes are on the crystal's structure and ground state.", "Without spin–orbit coupling, the gap in r²SCAN+rVV10 of a compound of Pb, Bi or Po can be far wider than the real one, as it is in PbTe and Bi₂Te₃.", "With spin–orbit coupling a gap in r²SCAN+rVV10 is usually too narrow, so it needn't be nearer the real one than the gap without."], "structure": {"cell": {"a": 6.244, "c": 11.581}, "sites": [["Cs", "1a", 0, 0, 0], ["Rb", "1a", 0, 0, 0.3314], ["Rb", "1b", "1/3", "2/3", 0.4973], ["Rb", "1b", "1/3", "2/3", 0.8295], ["K", "1c", "2/3", "1/3", 0.1719], ["K", "1c", "2/3", "1/3", 0.6565], ["Bi", "1a", 0, 0, 0.6601], ["Bi", "1b", "1/3", "2/3", 0.1685]], "relaxed_in": "r²SCAN+rVV10", "starting_structure": "a calculated one from the Open Quantum Materials Database"}, "values": {"r²SCAN_gap_without_the_coupling_eV": 0.33, "r²SCAN_gap_with_the_coupling_eV": 0.0}, "ground_state": {"method": "r²SCAN+rVV10", "program": "dft", "energy_above_hull_meV_per_atom": 19, "magnetic_order": "none"}, "notes_on_the_results": {"notes": ["With the coupling any gap is under 0.05 eV in this functional, so there are no band edges to tell of.", "The remaining notes are on the crystal's structure and ground state.", "Spin–orbit coupling takes the ground state's density of states at the Fermi level from 0.00 to 0.24 per eV per atom."]}, "run_times": {"this_property": ["r²SCAN single point, 2 runs (8 atoms): 14 s (36 k-points) and 27 s (144 k-points) on 4 vCPUs (Intel Xeon).", "r²SCAN single point with band energies (8 atoms, 75 k-points, bands at 68 k-points): 13 s on 16 vCPUs (Intel Xeon).", "r²SCAN single point with band energies (8 atoms, 75 k-points, bands at 35 k-points): 31 s on 4 vCPUs (Intel Xeon).", "r²SCAN+SOC single point with band energies (8 atoms, 75 k-points, with a search for the band edges over many further k-points): 55 s on 16 vCPUs (Intel Xeon).", "Together these used 23 vCPU-minutes."]}}